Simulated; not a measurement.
{"formula": "V6WFe", "space_group": "Amm2", "property": "relaxed structure and formation energy", "method": {"name": "r²SCAN", "program": "dft", "known_error": "On magnetic metals in our tests, it missed measured formation enthalpies by 0.08 eV per atom and volumes by 2% on average. Its competing phases and elements may have used any of our builds. Put on one zero, their energies agreed within 0.13 meV per atom in nine of ten, but about one magnetic run in fifty ended in another state."}, "notes": ["A learned potential took the relaxation's first steps, and DFT finished it. No distortion of lower symmetry was looked for, except any that an order of spins or orbitals brings, so the crystal may be unstable against one.", "The values with spin–orbit coupling rest on a further run, with no atom moved and the spins started along c. All the others leave it out.", "The hull is built from a list of measured and predicted phases of these elements, in the same method. Most of those were relaxed by a learned potential and then loosely by DFT, which in a few left the potential's cell as it was.", "In our tests the cohesive energies of 22 transition metals missed by 0.4 eV per atom on average, and a compound carries its elements' errors in proportion.", "The states at the Fermi level are averaged over about 0.1 eV.", "A label such as V1 counts that element's sites, in the structure's order.", "The formation energy is relative to bcc V, bcc W and ferromagnetic bcc Fe.", "Our list of phases has no other structure of this formula, so none was compared.", "r²SCAN puts the magnetic metals Cr, Fe and Co too low in energy beside many of their compounds, so one that has been made can seem unstable, most of all where that element is among its competing phases. In our tests, the formation energies of CoSb, Co₂P, Zr₂Co, HfCo₂, FeGe, FeSi and Cr₃Si lay about 0.1 to 0.2 eV per atom above measured ones, but those of Pt's alloys with Cr or Fe (CrPt₃, FePt, FePt₃ and Fe₃Pt) lay about as far below.", "r²SCAN can give a metal moments that are too large, or that the real one lacks, and can choose the wrong order."], "values": {"formation_energy_eV_per_atom": -0.035, "energy_above_hull_meV_per_atom": 31, "cohesive_energy_eV_per_atom": 5.12, "band_gap_eV": 0.0, "states_at_fermi_level_per_eV_per_atom": 0.88, "unenhanced_sommerfeld_coefficient_mJ_per_K2_per_mol_of_atoms": 2.07, "density_g_per_cm3": 8.53, "volume_Å3_per_atom": 13.28, "magnetic_order": "ferrimagnetic", "kind_of_order_is_decided_in_this_method": true, "net_moment_μB_per_formula_unit": 1.1, "formation_energy_with_spin_orbit_eV_per_atom": -0.032, "band_gap_with_spin_orbit_eV": 0.0, "states_at_fermi_level_with_spin_orbit_per_eV_per_atom": 0.88, "dimensions_of_bonding": 3, "is_polar": true, "nearest_neighbours_Å": {"V–Fe": 2.54, "V–V": 2.54, "V–W": 2.57}, "neighbours": {"V1": "10 V (8 at 2.55 to 2.61 and 2 at 2.92 Å), 2 W at 2.99 Å and 2 Fe at 3.00 Å", "V2": "10 V at 2.54 to 2.92 Å, 2 Fe at 2.99 Å and 2 W at 2.99 Å", "V3": "10 V (4 at 2.55 to 2.61 and 6 at 2.97 to 3.01 Å), 2 W at 2.57 and 2.58 Å and 2 Fe at 2.59 Å", "V4": "10 V (4 at 2.54 to 2.61 and 6 at 2.95 to 3.04 Å), 2 Fe at 2.54 and 2.61 Å and 2 W at 2.60 Å", "W": "12 V (8 at 2.57 to 2.60 and 4 at 2.99 Å) and 2 Fe at 3.00 Å", "Fe": "12 V (8 at 2.54 to 2.61 and 4 at 2.99 to 3.00 Å) and 2 W at 3.00 Å"}, "lowest_mixture_of_other_formulas": [{"formula": "V3Fe", "space_group": "P4/mmm", "share_of_atoms": 0.5, "formation_energy_eV_per_atom": -0.085, "structure_is_by_analogy": true}, {"formula": "V2W", "space_group": "P-3m1", "share_of_atoms": 0.321, "formation_energy_eV_per_atom": -0.06, "structure_is_from": "Alexandria"}, {"formula": "V9W", "space_group": "P2_1/m", "share_of_atoms": 0.179, "formation_energy_eV_per_atom": -0.027, "structure_is_by_analogy": true}], "energy_above_that_mixture_meV_per_atom": 31}, "structure": {"cell": {"a": 4.233, "b": 5.982, "c": 8.388}, "sites": [["V", "2a", 0, 0, 0], ["V", "2b", 0.5, 0, 0.2403], ["V", "4d", 0, 0.2482, 0.7448], ["V", "4e", 0.5, 0.2463, 0.9934], ["W", "2a", 0, 0, 0.4928], ["Fe", "2b", 0.5, 0, 0.7461]], "relaxed_in": "r²SCAN", "before_relaxation": {"source": "a calculated one from the Alexandria database", "space_group": "Amm2", "cell": {"a": 4.206, "b": 5.993, "c": 8.434}, "sites": [["V", "2a", 0, 0, 0], ["V", "2b", 0.5, 0, 0.2445], ["V", "4d", 0, 0.2474, 0.7479], ["V", "4e", 0.5, 0.2455, 0.9964], ["W", "2a", 0, 0, 0.4966], ["Fe", "2b", 0.5, 0, 0.7493]]}}, "run_times": {"relaxation_and_ground_state": ["The learned potential PET-OMat, first guess at the structure, which DFT may not use (8 atoms): 10 s on 4 vCPUs (Intel Xeon).", "r²SCAN single point, 2 runs (8 atoms, spin-polarised): 85 s (90 k-points) and 7.7 min (256 k-points, light settings) on 4 vCPUs (AMD EPYC).", "r²SCAN relaxation, 5 runs (8 atoms): from 13 s (441 k-points, 6 steps) to 34 s (900 k-points, spin-polarised, 5 steps) on 16 vCPUs, summing to 2.1 min.", "r²SCAN single point, 18 runs (8 atoms): from 9 s (288 k-points, light settings) to 54 s (288 k-points, spin-polarised, light settings) on 4 vCPUs (AMD EPYC), summing to 7.8 min.", "r²SCAN single point, 2 runs (8 atoms, 900 k-points, spin-polarised): 20 to 21 s each on 16 vCPUs (AMD EPYC).", "r²SCAN single point with band energies (8 atoms, 900 k-points, bands at 346 k-points, spin-polarised): 37 s on 16 vCPUs (AMD EPYC).", "r²SCAN single point with density of states (8 atoms, 216 k-points, 1,728-point k-mesh for the density of states, spin-polarised): 16 s on 16 vCPUs (AMD EPYC).", "r²SCAN+SOC single point with density of states (8 atoms, 216 k-points, 1,728-point k-mesh for the density of states): 52 s on 16 vCPUs (AMD EPYC).", "Together these used 2.3 vCPU-hours."]}}